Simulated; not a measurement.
{"formula": "Sr3W2O9", "space_group": "R-3c", "property": "large polarons", "method": {"name": "r²SCAN, by Fröhlich's model and Feynman's solution of it, from the band masses, the Born charges and the vibrations at Γ", "program": "dft", "known_error": "In our tests on six simple semiconductors and halides, the electrons' coupling lay within 20% of the value that follows from measurements in five (listed by Devreese, arXiv:cond-mat/0004497) and was half of it in CuCl (whose measured phonon we took from memory), and holes, edges of d or f bands and compounds of Pb, Bi or Po weren't tested."}, "notes": ["Spin–orbit coupling is left out. Where an edge is made of the levels of W, other than s levels, it can change that carrier's mass severalfold, and the other values change with the mass.", "Masses are in electron masses, at the polar phonons' energy from each band edge, and α is the Fröhlich coupling. The model leaves out short-range forces, which can trap a carrier whatever its α.", "Here k is in the reciprocal vectors of the cell that is given.", "The remaining notes are on the crystal's structure and ground state.", "In a wide-gap oxide of Ti, V, Nb, Ta, Mo or W, the gap in r²SCAN is typically 0 to 15% below the measured edge of absorption, by our tests."], "caution": "Some of these results are doubtful; see the notes after them.", "values": {"electron_frohlich_coupling": null, "electron_polaron_binding_meV": null, "electron_polaron_mass_m_e": null, "hole_frohlich_coupling": null, "hole_polaron_binding_meV": null, "hole_polaron_mass_m_e": null, "mean_longitudinal_polar_phonon_meV": null}, "structure": {"cell": {"a": 9.769, "c": 13.559}, "sites": [["Sr", "18e", 0.3253, 0, 0.25], ["W", "12c", 0, 0, 0.1424], ["O", "18e", 0.8493, 0, 0.25], ["O", "36f", 0.005, 0.1706, 0.4132]], "relaxed_in": "r²SCAN", "starting_structure": "a calculated one from the Materials Project"}, "ground_state": {"method": "r²SCAN", "program": "dft", "energy_above_hull_meV_per_atom": 70, "magnetic_order": "none"}, "notes_on_the_results": {"notes": ["A vibration at Γ is imaginary, at 106i cm⁻¹, so the crystal would distort. That vibration's kinetic energy is 100% O.", "ε∞ is 3.84. What follows is for the undistorted crystal, and leaves out any vibration that stays imaginary with the long wave's own field. By the others, 1/ε∞ − 1/ε₀, as a mean over directions, is 0.218. The longitudinal polar modes that screen most lie between 19 and 106 meV. One mean stands for them only roughly. Of all this, only ε∞ counts as a value.", "Electrons, at a point near k = (0.17, 0.3, 0.01): the conductivity mass is 3.7, and α uses ⟨√m⟩² = 4.6. Summed over the polar modes, α is 8.61, and with a mean phonon of 45 meV the length √(ħ/2mω) is 4.3 Å. The polaron is bound by 479 meV, and its mass is 980. With the band's anisotropy, the coupling is taken to add to the polaron's mass as α = 11.87 would in a round band. By direction and band, the masses run from about 1.7 to 15 or more, so one mass stands for them only roughly. The polaron's binding and mass are unsure, since so strongly coupled a carrier may well trap itself and hop, which a large polaron's model doesn't describe. None of these numbers for the electrons counts as a value, since the crystal would distort.", "Holes, at Γ: the conductivity mass is 2.7, and α uses ⟨√m⟩² = 2.7. Summed over the polar modes, α is 6.74, and with a mean phonon of 44 meV the length √(ħ/2mω) is 5.6 Å. The polaron is bound by 341 meV, and its mass is 32. The polaron's binding and mass are unsure, since so strongly coupled a carrier may well trap itself and hop, which a large polaron's model doesn't describe. None of these numbers for the holes counts as a value, since the crystal would distort."]}, "run_times": {"this_property": ["r²SCAN DFPT Γ-point phonons, permittivity and Born charges with their ground state (28 atoms, 32 k-points, further k-points of its own for the field's response): 66 s on 16 vCPUs (AMD EPYC).", "r²SCAN single point with band energies, 2 runs (28 atoms, 32 k-points): 19 s (bands at 56 k-points) and 40 s (bands at 392 k-points) on 16 vCPUs (AMD EPYC).", "r²SCAN single point with band energies (28 atoms, 32 k-points, bands at 1 k-point): 9 s on 4 vCPUs (AMD EPYC).", "Together these used 34 vCPU-minutes."]}}